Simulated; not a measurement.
{"formula": "Y4TeSe5", "space_group": "C2/m", "property": "band gap under pressure", "method": {"name": "r²SCAN+rVV10, from cells of slightly less and more volume with the shape and atoms relaxed, at 0 K", "program": "dft", "known_error": "In our tests of r²SCAN on nine mostly stiff crystals without moments, the gap's dE/d ln V was on average 1.0 eV from the measured one and its dE/dP 7 meV per GPa, though a soft crystal's error per GPa can be many times that."}, "notes": ["The slopes leave out spin–orbit coupling, which can change them."], "caution": "The crystal's structure or ground state is in some doubt; see the notes after the results.", "structure": {"cell": {"a": 17.899, "b": 4.146, "c": 8.46, "beta": 107.97}, "sites": [["Y", "4i", 0.1863, 0, 0.1313], ["Y", "4i", 0.4922, 0, 0.7244], ["Te", "2a", 0, 0, 0], ["Se", "2c", 0, 0, 0.5], ["Se", "4i", 0.3324, 0, 0.66], ["Se", "4i", 0.341, 0, 0.1259]], "relaxed_in": "r²SCAN+rVV10", "starting_structure": "a calculated one from the Alexandria database"}, "values": {"gap_slope_with_pressure_meV_per_GPa": -125, "gap_slope_with_log_volume_eV": 4.64, "least_direct_gap_slope_with_log_volume_eV": 4.47, "hydrostatic_bulk_modulus_GPa": 37.2}, "ground_state": {"method": "r²SCAN+rVV10", "program": "dft", "energy_above_hull_meV_per_atom": 97, "band_gap_eV": 0.44, "band_gap_with_spin_orbit_eV": 0.35, "magnetic_order": "none"}, "notes_on_the_results": {"notes": ["With 2% less and more volume (steps of 0.02 in ln V), and the shape and atoms relaxed, the pressure changes by +0.78 and −0.71 GPa, which is a bulk modulus of 37.2 GPa. Each 1% of volume changes a by 0.16%, b by 0.16% and c by 0.47%, and the angles too.", "The r²SCAN+rVV10 gap changes by −95 meV when squeezed and by +91 meV when stretched, so dE/d ln V is 4.64 eV and dE/dP is −124.8 meV per GPa.", "The least direct gap changes by −91 meV when squeezed and by +87 meV when stretched, so its dE/d ln V is 4.47 eV and its dE/dP is −120.4 meV per GPa.", "The remaining notes are on the crystal's structure and ground state.", "In r²SCAN+rVV10, a gap as narrow as this crystal's is often half the real one, or less."]}, "run_times": {"this_property": ["r²SCAN+rVV10 relaxation in a fixed cell, 9 runs (10 atoms, 160 k-points): from 17 s (3 steps) to 31 s (5 steps) on 16 vCPUs (AMD EPYC), summing to 3.3 min.", "r²SCAN+rVV10 single point with band energies, 3 runs (10 atoms, 80 k-points, bands at 44 k-points): 8 to 11 s each on 16 vCPUs (AMD EPYC), summing to 28 s.", "Together these used 61 vCPU-minutes."]}}